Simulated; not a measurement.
{"step": "CHCHNH2* → CHCHNH* + H*", "face": "NiAl(110)", "about": "Part of a network of reactions for the thermal atomic layer deposition of NiAl on itself. The slab was cut from the crystal at rev-vdW-DF2's lattice (a = 2.881 Å), and is 6.2 Å thick, with its lowest 50% of atoms held and Al and Ni outermost. In rev-vdW-DF2 it had the lowest surface energy of 8 endings of 5 low-index faces that aren't polar, each in its smallest cell, at chemical potentials midway between those of the film's equilibria with its two neighbouring solids. In rev-vdW-DF2's tests of this slab with Cl, CO and an adatom, a finer k-mesh than the energies' moved an energy of adsorption by up to 0.02 eV (1.2%), a wider cell (where the site was the same) by 0.01 eV (1.1%), and more held layers by 0.04 eV (2.9%), where the percentages are of those energies' mean size.", "method": "Plane-wave PAW DFT in our DFT code. rev-vdW-DF2 made the structures and vibrations, from starts that learned potentials proposed, and r²SCAN+rVV10, optB88-vdW and RPBE are single points on those structures. optB88-vdW is close kin to rev-vdW-DF2, so their agreement shows little, and RPBE has no dispersion, so it binds large fragments too weakly. A star marks what is adsorbed. Each fragment is alone in its cell on a clean face, where a film that grows is crowded and rough. Energies are electronic, with no zero-point energy unless they say so. The slab is Al32Ni32, with its lowest 32 atoms held, in a cell of 0.94 nm² by 22.5 Å, with a dipole correction. Its k-mesh is 2×2 shifted for structures and 3×3 for energies, which are extrapolated from a Gaussian smearing of 0.2 eV. Each energy had a search for lower electronic states. rev-vdW-DF2's also tested for a magnet, and the other methods have spin only where it found one. Wavenumbers are with the slab held still, so by the reduced mass the stretch of a bond to one of its atoms is too low, by up to about half where that atom is much the lighter. Reactants and products are each at their lowest found, and apart, from runs that aren't among those timed here. Atoms count as bonded within 1.22 times the sum of their covalent radii plus 0.1 Å, and hollows of different stacking aren't told apart.", "search": "The learned potential PET-MAD began 18 scans and 40 guesses with the bonds half made, and refined the lowest, which it also tried at 24 other places. Another learned potential climbed from 32 copies of the lowest tops. DFT tried 2 of the lowest paths, and a lower one may exist. Moves between sites and conformers are taken to be faster than the step. One calculator jumped between all these structures, which is the likely cause of any warning on its trajectory's energy.", "known_errors": ["Against 15 barriers of small molecules on Ru, Rh, Ir and NiAl, derived from measurements (three are those of functionals that match molecular beams, one of them RPBE), the mean absolute error was 0.41 eV (46% of the mean size) in rev-vdW-DF2, 0.50 (55%) in r²SCAN+rVV10, 0.35 (39%) in optB88-vdW and 0.16 (18%) in RPBE. On average rev-vdW-DF2 put the 7 from the gas 0.56 eV (77%) too low, the 5 splittings on the surface 0.29 eV (31%) too low and the 3 recombinations 0.28 eV (22%) too high. In rev-vdW-DF2, 29 differences between them of over 0.2 eV (0.87 on average) were 58% off, and 86% had the right sign. So rev-vdW-DF2 missed our pass mark (0.2 eV and 25%, with differences under 50% off and 85% right in sign). RPBE met it. Trends between faces are barely tested. No measured case had a halogen, a precursor or a large ligand, or was on Mo or a silicide.", "A random 162 steps were searched again on PET-MAD alone, about three times as hard and from another seed. In rev-vdW-DF2 its top was over 0.1 eV lower (about 14% of a typical barrier) in 24, and that much higher in 11. Only 10 of the lower ones were converged saddles that lead to the products, and those were at most 0.5 eV lower.", "As a test of the program alone, VASP made r²SCAN+rVV10 single points on the same structures for 1099 steps of smaller fragments without spin. Its barriers differed from our DFT code's by a mean 0.004 eV (0.6% of their mean size), and by at most 0.03."], "outcome": "The top is a saddle that was converged on DFT's forces, with a negative curvature along its mode. DFT relaxations from its two sides gave the structures before and after it. Those could stop at 0.05 eV/Å, so either may be a shelf and no true minimum.", "top_above_the_reactants_eV": {"rev-vdW-DF2": 0.61, "r²SCAN+rVV10": 0.7, "optB88-vdW": 0.62, "RPBE": 0.55, "range": "0.15 eV, 24% of their mean size (0.09 eV without RPBE)"}, "reaction_energy_eV": {"rev-vdW-DF2": -0.29, "r²SCAN+rVV10": -0.31, "optB88-vdW": -0.32, "RPBE": -0.35, "range": "0.06 eV, 19% of their mean size (0.03 eV without RPBE)", "signs": "agree"}, "rates": {"about": "By transition-state theory, at kT/h over the highest in free energy of the top and the two sides, with no tunnelling, diffusion or count of equivalent paths. Where two fragments meet, a constant is per site, and is to be multiplied by both coverages. The adsorbate's atoms vibrate harmonically on a rigid slab, with imaginary modes and those under 50 cm⁻¹ raised to that, which understates the entropy of what is loosely bound.", "°C": [200, 300, 400], "forward": {"rev-vdW-DF2_zero_point_change_to_the_top_eV": -0.19, "rev-vdW-DF2_prefactor_over_the_top_at_300_°C_per_s": "1.2e+13", "log10_rate_constant_per_s": {"rev-vdW-DF2": [8.5, 9.4, 10.0], "r²SCAN+rVV10": [7.6, 8.6, 9.3], "optB88-vdW": [8.5, 9.3, 10.0], "RPBE": [9.2, 10.0, 10.5], "range": [1.6, 1.4, 1.2], "range_without_RPBE": [0.9, 0.8, 0.7]}}, "backward": {"rev-vdW-DF2_zero_point_change_to_the_top_eV": -0.04, "rev-vdW-DF2_prefactor_over_the_top_at_300_°C_per_s": "5.9e+12", "log10_rate_constant_per_s": {"rev-vdW-DF2": [3.6, 5.2, 6.4], "r²SCAN+rVV10": [2.4, 4.2, 5.5], "optB88-vdW": [3.2, 4.9, 6.1], "RPBE": [3.6, 5.3, 6.4], "range": [1.2, 1.1, 0.9], "range_without_RPBE": [1.2, 1.0, 0.9]}}}, "in_rev-vdW-DF2": {"apart": {"CHCHNH2*": "C to 1 Al and 1 Ni; C to 1 Ni; N to 1 Al", "CHCHNH*": "C to 1 Al and 1 Ni; N to 1 Al", "H*": "H to 1 Al and 2 Ni"}, "along_the_path": {"before": {"eV_against_the_top_on_the_structures_mesh": -0.45, "parting_N5–H6_Å": 1.03, "bonded": "C to 1 Al and 1 Ni; N to 1 Al"}, "top": {"eV_against_the_top_on_the_structures_mesh": 0.0, "parting_N5–H6_Å": 1.37, "bonded": "C to 1 Al and 1 Ni; N to 1 Al; H to 1 Ni"}, "after": {"eV_against_the_top_on_the_structures_mesh": -0.94, "parting_N5–H6_Å": 3.38, "bonded": "C to 1 Al and 1 Ni; N to 1 Al; H to 1 Al and 2 Ni"}}, "at_the_top": {"bonds_to_the_slab_Å": {"C1–Ni(s)": [2.0], "C1–Al(s)": [2.19], "N5–Al(s)": [1.99], "H6–Ni(s)": [1.69]}, "own_bonds_Å": {"C1–H2": 1.1, "C1–C3": 1.38, "C3–H4": 1.1, "C3–N5": 1.38, "N5–H7": 1.02}, "bader_charge_e": -0.95, "bader_charges_e": {"C1": -0.6, "H2": 0.02, "C3": 0.38, "H4": 0.04, "N5": -1.28, "H6": 0.11, "H7": 0.38}, "work_function_eV": {"clean": 4.89, "with_it": 4.09}, "d_band_centre_of_the_bonded_atoms_when_clean_eV": -1.53, "largest_move_of_a_slab_atom_Å": 0.15, "wavenumbers_cm-1": "1063i 148 181 227 323 357 420 595 681 757 899 956 1040 1060 1137 1252 1299 1473 3004 3028 3417", "structure_Å": "C1 0.00 0.00 1.64; H2 0.03 0.96 2.17; C3 0.19 -1.08 2.47; H4 0.37 -0.97 3.55; N5 0.29 -2.35 1.94; H6 1.48 -2.44 1.27; H7 0.33 -3.12 2.61; Al(s) 1.48 -0.15 0.03; Ni(s) -1.02 -0.07 -0.08; Al(s) -0.31 -2.58 0.06; Ni(s) 2.31 -2.52 -0.20"}}, "run_times": ["a search for a fragment's poses with the learned potential PET-MAD (71 atoms): 434 s on 16 vCPUs (AMD EPYC).", "a search for a step's saddles with the learned potential PET-MAD (71 atoms): 1,111 s on 16 vCPUs (AMD EPYC).", "rev-vdW-DF2 search for a saddle and its ends in our DFT code, with the learned potential PET-MAD choosing the steps (71 atoms): 458 s on 16 vCPUs (AMD EPYC).", "rev-vdW-DF2 relaxation of a slab in our DFT code (64 atoms): 23 s on 16 vCPUs (AMD EPYC).", "rev-vdW-DF2 single point on a slab in our DFT code, with a search for lower electronic states, 3 runs (64 to 71 atoms): 11 to 266 s each on 16 vCPUs (AMD EPYC).", "r²SCAN+rVV10 single point on a slab in our DFT code, with a search for lower electronic states, 2 runs (64 to 71 atoms): 71 to 126 s each on 16 vCPUs (AMD EPYC).", "optB88-vdW single point on a slab in our DFT code, with a search for lower electronic states, 2 runs (64 to 71 atoms): 18 to 54 s each on 16 vCPUs (AMD EPYC).", "RPBE single point on a slab in our DFT code, with a search for lower electronic states, 2 runs (64 to 71 atoms): 17 to 30 s each on 16 vCPUs (AMD EPYC).", "searches for saddles and their ends with a learned potential, and not DFT (71 atoms): 10 s on one shared H100.", "rev-vdW-DF2 force constants of an adsorbate by finite differences in our DFT code, 2 runs (71 atoms): 290 to 316 s each on 16 vCPUs (AMD EPYC)."]}